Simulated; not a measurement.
{"title": "A matched pair for the selective deposition of Ru: Ru(tmm)(CO)₃, with aniline as the inhibitor, on TiSi₂(001) and on SiO₂", "precursor": "Ru(tmm)(CO)₃ [tricarbonyl(trimethylenemethane)ruthenium]", "inhibitor": "aniline", "co-reactant": "H₂ [hydrogen]", "series": ["Selective deposition: Ru(tmm)(CO)₃ [tricarbonyl(trimethylenemethane)ruthenium], after aniline, on two surfaces. The first is each member in turn, and the second is amorphous SiO₂ with 4.1 OH per nm²", "Selective deposition: Ru(tmm)(CO)₃ [tricarbonyl(trimethylenemethane)ruthenium], after each inhibitor, on two surfaces. The first is bare C54-TiSi₂(001), and the second is amorphous SiO₂ with 4.1 OH per nm²"], "method": "Plane-wave PAW DFT, on periodic slabs. Learned potentials quenched any glass and proposed the poses and paths, and r²SCAN+rVV10 refined the lowest, so it gives the structures, bond lengths and charges. The other functionals' energies are single points on those structures, with hybrids only where the slab has a gap. A lower pose or path may exist, and only a few sorts of first reaction were searched. On a layer those were up to three sorts at what is left of the surface, and one attack on the inhibitor.", "known_errors": "Such calculations failed our test of whether they predict a measured selectivity. A kinetic rule, which we fixed beforehand, turned their energies into a call of growth on one surface, on the other, or with no selectivity. It was right for 22 of 50 published cases (44%), where always saying “no selectivity” is right for 25. Of the 25 selective cases it got 6 and had 3 backwards, and it called 9 of the other 25 selective. Where all the functionals agreed it was right for 19 of 38. On 24 further cases it got 11, as does that same guess. This tests the slabs, the energies and that rule together, and says nothing of any one energy's accuracy. The simpler comparisons of rates that are given here weren't tested themselves, and neither they nor the methods' agreement should be read as a forecast of whether or where a film grows. Each surface is one small, ideal patch, which is taken to stay as it is. A rate is that of the most reactive site that was found, however scarce, so a face with few such sites can seem as reactive as one with many. Steps, grain boundaries, dirt, later reactions, the precursor's decomposition in the gas and the growth of nuclei are left out, so a ratio of first steps' rates isn't a film's selectivity. This method's transition states missed our check against measurements: r²SCAN+rVV10 put 18 of 19, mostly of small molecules on silicon and metals, lower against the gas than experiments do, and was off by 0.38 eV on average (76% of their mean size, or 3.7 decades in a rate at 250 °C), and rev-vdW-DF2 by 0.30 eV (59%). A second check judged r²SCAN+rVV10's mean errors by pass marks that we fixed beforehand. Its measurements are mostly of small molecules, and its desorptions mostly of weakly bound ones, near 200 K. The 55 free-energy barriers to desorption from metals were 22% off, mostly too high, which passes, but is no better than guessing one value for all (rev-vdW-DF2 was 30% off, mostly too low, and misses). Without Au and Ag r²SCAN+rVV10's error is 32%, which would miss. The 31 on bare oxides and graphite were 18% off, which passes (rev-vdW-DF2 was 29% off, and misses). The 20 prefactors of desorption were 1.5 decades off, mostly too high, which only just passes, but is no better than guessing one value for all. The 16 free-energy barriers to a first reaction on metals were 26% off, mostly too low, which misses (rev-vdW-DF2 was 26% off, mostly too low, and misses). The 14 free-energy barriers to a layer's decomposition on metals were 51% off, mostly too high, which misses, and is no better than guessing one value for all (rev-vdW-DF2 was 50% off, and misses). The worst was four times too high, in a perfect layer that left its fragments no free site, and 3 more layers gave no value. The 10 chances that a precursor reacts at a collision were 4.2 decades off, too high in 8, which misses, and is no better than guessing one value for all (rev-vdW-DF2 was 4.0 decades off, too high in 8, and misses). About half of those references are our estimates from the dose that saturates a face, whereas the calculation is for its best site. The 12 chances that H₂ or CH₄ reacts at a collision with a metal were 1.6 decades off, too high in 12, which passes (rev-vdW-DF2 was 1.0 decades off, too high in 10, and passes). The 43 full layers' densities were 27% off, which misses. On metals the outcome was right for 42 of 43 molecules that react on heating, and 18 of 27 that leave whole, which misses. Another 5 of its slowest cases hadn't ended. No rate was checked for a precursor of Mo, Ru or Hf, on a native oxide, or for any precursor on a layer. The TiSi₂(001) slab isn't in its lowest form. The values here count from the slab as it was prepared, unless they say otherwise. We didn't test whether a state has taken a lower form. The SiO₂ slab isn't in its lowest form. The values here count from the slab as it was prepared, unless they say otherwise.", "definitions": "Energies are electronic ones, in eV, with no zero-point term. A binding energy, a top and a reaction energy count from the surface and the molecule apart, and are negative where they lie lower. A reaction's top is its highest saddle, or what stands in for one, and its products may lie higher still. Its barrier is that top above the whole molecule's bound state, as it's given. No barrier was searched between that state and the gas or a path's start, so the desorption barrier is taken as the binding's size. A reaction's values are those of the site where its path was followed, and its product may lie lower at another. A table of the fastest reaction's rates takes each method's own fastest at each temperature. But on a layer each reaction's way in from the gas was followed too, and gives the top where it's the harder step. A layer's loss counts from the intact layer, with any co-reactant apart. It's that of one of the better-held molecules, so a weaker one may go sooner, and the last ones later. A method that has no value for it is given r²SCAN+rVV10's in the fates. Those and the uptakes are a freshly dosed layer's, before any co-reactant. A star marks what is bound to the surface, and ·H a molecule or ligand that has taken up a hydrogen.", "rates": {"about": "Rates are by transition-state theory, from each named method's energies on r²SCAN+rVV10's structures, with a value for each temperature. The spread is the range of the methods' logarithms. rev-vdW-DF2 and optB88-vdW are close kin, so their agreement shows little. Gases are ideal, with their translation, rigid rotation, symmetry number and spin. Calculated vibrations are r²SCAN+rVV10's harmonic ones, of the whole molecule and of the surface's light atoms that it engages. A small imaginary one counts as real, and any under 50 cm⁻¹ is raised to that. Estimated vibrations come from a rule of ours, which turns a gas's rigid motions into soft vibrations and is fitted to calculated ones, so their prefactors are only typical ones. On 919 calculated states, most of them outside that fit, it misses the free energy's thermal part by 12% on average (about 13-fold in a rate at 280 °C), and by far more with bulky ligands, so it's shifted to match a like calculated state where there is one. For a bulky precursor that is bonded or reacting on an insulator's layer, that shift instead comes from fits of ours to how tightly its structure is held, made on about 4,000 calculated states. With each face left out in turn, they miss those states' thermal part by 5% on average (about threefold in a rate at 250 °C). They're less sure in the most crowded states, and at a top that is no saddle. On a conductor's layer the same fits are used, and are less sure, since they were made on insulators. They're corrected there by half of their mean miss on the clean face, for that precursor or else for others. Every site is taken to cover 0.2 nm², to match the calculated one, to ignore its neighbours and to trap each molecule that strikes it while it's empty. Desorption follows from that by detailed balance. “At once” marks a constant over kT/h, about 10¹³ s⁻¹, where this theory fails and no spread is given. A reaction's rate is how fast an unreacted site is converted for good, if that were its only reaction. A product can fall back until its by-product leaves, or until a further step uses it up, which is assumed to take a second. Only the time that a site spends unreacted is counted, so a rate can exceed that step's. A layer's group that leaves as a molecule counts as lost only once it's in the gas. An H atom that splits off an arriving molecule on a metal is assumed not to return. The rate includes the wait for a molecule, so it can't exceed the collisions, and methods that all reach that limit may still differ on the barrier. Tunnelling, other conformers and a weakly bound molecule's free gliding are left out, so the spread isn't the whole error. These are single steps on an ideal face, and not rates of growth.", "celsius": [150, 250, 350], "pressures_Pa": {"precursor": 10, "inhibitor": 100, "co-reactant": 100}}, "surfaces": {"TiSi₂(001)": {"is": "bare C54-TiSi₂(001)", "note": "This four-layer slab takes a slight (2×1) distortion, which is calculated and not a measured one.", "work_function_eV": {"r²SCAN+rVV10": 3.84}}, "SiO₂": {"is": "amorphous SiO₂ with 4.1 OH per nm²", "note": "This is one patch of 1.5 nm² of one glass, whose sites differ from each other and from other patches'. It has strained small rings, and hollows about 5 Å deep.", "its_form_here": "These are the values of another form of the surface, 0.02 eV below the prepared one in r²SCAN+rVV10, to which it relaxed once a molecule was taken off.", "slab's_band_edges_from_the_vacuum_eV": {"r²SCAN+rVV10": {"highest_filled": -7.92, "lowest_empty": -1.73}, "HSE06-D3(BJ)": {"highest_filled": -8.86, "lowest_empty": -1.55}}}}, "precursor_on_the_clean_surfaces": {"TiSi₂(001)": {"cell": "1.57 nm², 96 atoms before the gas, 3×3 k-points and 540 eV", "whole_molecule": {"held_by": "2 bonds between its O and the face's Ti, 4 bonds between its C and the face's Si, 1 bond between its Ru and the face's Si and 3 bonds between its C and the face's Ti", "shortest_distances_Å": {"its O to the face's Ti": 1.9, "its C to the face's Si": 1.9, "its Ru to the face's Si": 2.44}, "its_most_stretched_bond": "C–O, by 20%", "bader_charge_of_the_bound_molecule_e": -3.59, "binding_energy_eV": {"r²SCAN+rVV10": -2.98, "rev-vdW-DF2": -2.72, "optB88-vdW": -2.64, "spread": "0.34 eV (11%)"}, "vibrations": "calculated", "desorption": {"log10_rate_constant_per_second": {"r²SCAN+rVV10": [-14.8, -8.0, -3.4], "rev-vdW-DF2": [-11.7, -5.5, -1.3], "optB88-vdW": [-10.8, -4.7, -0.6], "spread": [4.0, 3.3, 2.8]}}}, "fastest_reaction_by_r²SCAN+rVV10_at_250_C": {"equation": "Ru(tmm)(CO)₃ → Ru(CO)₃* + tmm*", "doubts": ["Some of these results are doubtful; see the notes after them."], "sort": "scission of its Ru–tmm bond", "lengths_at_its_top_Å": {"Ru–C, parting": 2.78}, "bader_charge_of_the_gas's_atoms_at_its_end_e": -2.51, "reaction_energy_eV": {"r²SCAN+rVV10": -4.21, "rev-vdW-DF2": -3.87, "optB88-vdW": -3.89, "spread": "0.34 eV (8%)"}, "vibrations": "calculated and estimated", "notes_on_the_results": {"doubts": ["A constrained structure stands in for its transition state, so its rate is rough."]}}, "other_reactions": [{"equation": "Ru(tmm)(CO)₃ → Ru(tmm)(CO)₂* + CO*, with further changes of bonds", "doubts": ["Some of these results are doubtful; see the notes after them."], "r²SCAN+rVV10": {"reaction_energy_eV": -3.96}, "notes_on_the_results": {"doubts": ["Bonds other than its own changed too, and the energies include that.", "Its reaction energy is that of a lower form of the product, to which no way was calculated."]}}]}, "SiO₂": {"cell": "1.45 nm², 101 atoms before the gas, 1×1 k-points and 540 eV", "whole_molecule": {"held_by": "1 hydrogen bond between its O and the face's H", "shortest_distances_Å": {"its O to the face's H": 2.04}, "bader_charge_of_the_bound_molecule_e": 0.04, "binding_energy_eV": {"r²SCAN+rVV10": -0.86, "rev-vdW-DF2": -0.73, "optB88-vdW": -1.06, "HSE06-D3(BJ)": -0.93, "ωB97M-V": -0.89, "spread": "0.33 eV (38%)"}, "vibrations": "calculated", "desorption": {"log10_rate_constant_per_second": {"r²SCAN+rVV10": [8.8, 10.5, 11.6], "rev-vdW-DF2": [10.3, 11.7, 12.7], "optB88-vdW": [6.3, 8.5, 9.9], "HSE06-D3(BJ)": [7.9, 9.8, 11.0], "ωB97M-V": [8.4, 10.2, 11.4], "spread": [4.0, 3.2, 2.8]}}}, "fastest_reaction_by_r²SCAN+rVV10_at_250_C": {"equation": "O–H* + Ru(tmm)(CO)₃ → O–Ru(CO)₃(tmm·H)*", "doubts": ["Some of these results are doubtful; see the notes after them."], "sort": "addition of the face's O–H to its tmm ligand and its Ru", "lengths_at_its_top_Å": {"O–H, parting": 1.51, "H–C, forming": 1.3, "Ru–O, forming": 3.41}, "bader_charge_of_the_gas's_atoms_at_its_end_e": 0.73, "reaction_energy_eV": {"r²SCAN+rVV10": -1.23, "rev-vdW-DF2": -1.05, "optB88-vdW": -1.39, "HSE06-D3(BJ)": -1.19, "ωB97M-V": -1.33, "spread": "0.34 eV (28%)"}, "vibrations": "calculated", "notes_on_the_results": {"doubts": ["By r²SCAN+rVV10 at 250 °C its product mostly falls back, so its rate rests on the assumed further step, and would be higher if that is quicker.", "Its reaction energy is that of a lower form of the product, to which no way was calculated."]}}, "other_reactions": [{"equation": "Ru(tmm)(CO)₃ → Ru(tmm)(CO)₂* + CO", "doubts": ["Some of these results are doubtful; see the notes after them."], "r²SCAN+rVV10": {"reaction_energy_with_the_by_product_in_the_gas_eV": 0.93}, "notes_on_the_results": {"doubts": ["Its saddle is very loose, or another motion's."]}}]}}, "inhibitor_on_the_clean_surfaces": {"TiSi₂(001)": {"cell": "1.57 nm², 96 atoms before the gas, 3×3 k-points and 510 eV", "doubts": ["Some of these results are doubtful; see the notes after them."], "whole_molecule": {"held_by": "1 bond between its N and the face's Ti", "shortest_distances_Å": {"its N to the face's Ti": 2.3}, "bader_charge_of_the_bound_molecule_e": -0.03, "binding_energy_eV": {"r²SCAN+rVV10": -1.75, "rev-vdW-DF2": -1.53, "optB88-vdW": -1.71, "spread": "0.22 eV (13%)"}, "vibrations": "calculated", "desorption": {"log10_prefactor_per_second_at_250_C": 17.8, "log10_rate_constant_per_second": {"r²SCAN+rVV10": [-1.8, 2.0, 4.5], "rev-vdW-DF2": [0.9, 4.1, 6.3], "optB88-vdW": [-1.3, 2.4, 4.8], "spread": [2.1, 1.8]}}}, "fastest_reaction_by_r²SCAN+rVV10_at_250_C": {"equation": "aniline → NHPh* + H*, by N–H scission, with further changes of bonds", "doubts": ["Some of these results are doubtful; see the notes after them."], "sort": "scission of its N–H bond", "lengths_at_its_top_Å": {"N–H, parting": 1.41}, "bader_charge_of_the_gas's_atoms_at_its_end_e": -1.35, "reaction_energy_eV": {"r²SCAN+rVV10": -1.74, "rev-vdW-DF2": -1.55, "optB88-vdW": -1.72, "spread": "0.19 eV (11%)"}, "vibrations": "calculated", "log10_prefactor_per_second_at_250_C": 12.6, "notes_on_the_results": {"doubts": ["By r²SCAN+rVV10 at 250 °C its H could return within a second, so its rate holds only if that H is carried off.", "Bonds other than its own changed too, and the energies include that."]}}, "other_reactions": [{"equation": "aniline → C₆H₆N* + H*, by C–H scission", "doubts": ["Some of these results are doubtful; see the notes after them."], "r²SCAN+rVV10": {"reaction_energy_eV": -1.7}, "notes_on_the_results": {"doubts": ["Its reaction energy is that of a lower form of the product, to which no way was calculated."]}}], "notes_on_the_results": {"doubts": ["The face has rearranged under the bound molecule, in that 3 of its Si–Si and 2 of its Ti–Si bonds parted. The binding includes that, and no barrier to it was searched for."]}}, "SiO₂": {"cell": "1.45 nm², 101 atoms before the gas, 1×1 k-points and 540 eV", "whole_molecule": {"held_by": "1 hydrogen bond between its N and the face's H", "shortest_distances_Å": {"its N to the face's H": 1.73}, "bader_charge_of_the_bound_molecule_e": 0.11, "binding_energy_eV": {"r²SCAN+rVV10": -1.13, "rev-vdW-DF2": -1.03, "optB88-vdW": -1.3, "HSE06-D3(BJ)": -1.16, "ωB97M-V": -1.17, "spread": "0.27 eV (24%)"}, "vibrations": "calculated", "desorption": {"log10_prefactor_per_second_at_250_C": 17.4, "log10_rate_constant_per_second": {"r²SCAN+rVV10": [5.1, 7.5, 9.0], "rev-vdW-DF2": [6.3, 8.5, 9.9], "optB88-vdW": [3.1, 5.8, 7.7], "HSE06-D3(BJ)": [4.7, 7.2, 8.8], "ωB97M-V": [4.7, 7.1, 8.7], "spread": [3.2, 2.2]}}}, "fastest_reaction_by_r²SCAN+rVV10_at_250_C": {"equation": "OH* + aniline → NHPh* + H₂O", "doubts": ["Some of these results are doubtful; see the notes after them."], "sort": "condensation of its N–H with the face's O–H group", "lengths_at_its_top_Å": {"N–H, parting": 1.34, "O–H, parting": 1.34, "Si–N, forming": 1.85, "H–O, forming": 1.18}, "desorption_barrier_of_the_by_product_eV": {"r²SCAN+rVV10": 0.5, "rev-vdW-DF2": 0.38, "optB88-vdW": 0.46, "HSE06-D3(BJ)": 0.39, "ωB97M-V": 0.47, "spread": "0.12 eV (24%)"}, "vibrations": "calculated", "log10_prefactor_per_second_at_250_C": 11.8, "notes_on_the_results": {"doubts": ["An approximate top stands in for its transition state, so its rate is rough.", "Its top is a saddle that a separate search of ours found, and wasn't converged again here."]}}, "other_reactions": [{"equation": "aniline → NHPh* + H*, by N–H scission, opening one of the face's Si–O bonds", "r²SCAN+rVV10": {"reaction_energy_eV": -0.46}, "notes_on_the_results": {"doubts": ["At 250 °C its product mostly falls back."]}}]}}, "inhibitor_layers": {"TiSi₂(001)": {"form": "a layer of C₆H₆N and H from aniline, held by N–Ti bonds (aniline → C₆H₆N* + H*)", "molecules_in_the_cell": 7, "molecules_per_nm2": 4.5, "height_Å": 6.7, "bonds_to_the_face": {"N–Ti": {"for_each_molecule": 1.0, "mean_Å": 1.97}}, "share_of_the_face_hidden_from_above": 0.98, "widest_opening_from_above_Å": 0.5, "widest_opening_with_one_missing_Å": 1.4, "energy_of_adding_the_first_eV": {"r²SCAN+rVV10": -1.68, "rev-vdW-DF2": -1.62, "optB88-vdW": -1.7, "spread": "0.08 eV (5%)"}, "loss_by_H₂": {"equation": "C₆H₆N* + H₂ → aniline + H*", "doubts": ["Some of these results are doubtful; see the notes after them."], "reaction_energy_with_the_by_product_in_the_gas_eV": {"r²SCAN+rVV10": 1.38, "rev-vdW-DF2": 1.37, "optB88-vdW": 1.65, "spread": "0.28 eV (20%)"}, "vibrations": "calculated", "log10_rate_per_molecule_per_second": {"r²SCAN+rVV10": [-9.1, -5.8, -4.0], "rev-vdW-DF2": [-8.9, -5.8, -4.0], "optB88-vdW": [-12.2, -8.3, -5.7], "spread": [3.3, 2.5, 1.7]}, "notes_on_the_results": {"doubts": ["Bonds other than its own changed too, and the energies include that.", "The layer is crowded, in that its weakest molecule gains 0.7 eV less than a lone one in r²SCAN+rVV10. Any one molecule's loss can relieve that, so a fast loss may only thin the layer."]}}}, "SiO₂": {"form": "a layer of C₆H₆N from aniline, held by N–Si bonds, in place of some of the face's OH (aniline + OH* → C₆H₆N* + H₂O)", "molecules_in_the_cell": 5, "molecules_per_nm2": 3.4, "height_Å": 3.9, "bonds_to_the_face": {"N–Si": {"mean_Å": 1.7}}, "hydrogen_bonds": {"the face's O–H to its N": {"for_each_molecule": 0.2, "mean_Å": 1.78}, "its N–H to the face's O": {"for_each_molecule": 0.2, "mean_Å": 2.17}}, "share_of_the_face_hidden_from_above": 0.81, "widest_opening_from_above_Å": 3.2, "widest_opening_with_one_missing_Å": 4.3, "energy_of_adding_the_first_eV": {"r²SCAN+rVV10": 0.11, "rev-vdW-DF2": 0.12, "optB88-vdW": -0.07, "HSE06-D3(BJ)": -0.05, "ωB97M-V": 0.0, "spread": "0.19 eV (173%)"}, "notes_on_the_results": {"doubts": ["By r²SCAN+rVV10 this form wouldn't be taken up in 100 s at 100 Pa and then stay for a second, between 100 and 300 °C, so the layer may not form.", "At 200 °C, with the inhibitor at 100 Pa and what it gives off at 0.1 Pa, this layer's free energy is about 0.4 eV a cell above that of a layer of 1 molecule, by r²SCAN+rVV10 and a lone molecule's thermal terms. So it would fill only with more of the inhibitor, or less of that gas."]}}}, "precursor_on_a_full_layer": {"TiSi₂(001)": {"cell": "1.57 nm², with 194 atoms in the slab and its layer, 2×2 k-points and a cutoff of 540 eV", "whole_molecule": {"held_by": "no bond or hydrogen bond, going by distances", "shortest_distances_Å": {"its C to an inhibitor's H": 2.58}, "height_of_its_Ru_above_the_undisturbed_layer's_highest_heavy_atom_Å": 3.6, "bader_charge_of_the_bound_molecule_e": 0.0, "binding_energy_eV": {"r²SCAN+rVV10": -0.42, "rev-vdW-DF2": -0.34, "optB88-vdW": -0.52, "spread": "0.18 eV (43%)"}, "vibrations": "estimated", "desorption": {"log10_rate_constant_per_second": {"r²SCAN+rVV10": ["at once", "at once", "at once"], "rev-vdW-DF2": ["at once", "at once", "at once"], "optB88-vdW": [12.6, "at once", "at once"]}}}}, "SiO₂": "It wasn't calculated, since this layer isn't shown to stay at any of these temperatures, by any of the methods."}, "precursor_on_a_layer_with_one_molecule_missing": {"TiSi₂(001)": {"cell": "1.57 nm², with 180 atoms in the slab and its layer, 2×2 k-points and a cutoff of 540 eV", "not_searched": ["The products of scission of its Ru–tmm bond didn't keep their bonds as DFT relaxed them."], "whole_molecule": {"held_by": "no bond or hydrogen bond, going by distances", "shortest_distances_Å": {"its O to an inhibitor's H": 2.63}, "height_of_its_Ru_above_the_undisturbed_layer's_highest_heavy_atom_Å": 1.3, "bader_charge_of_the_bound_molecule_e": -0.04, "binding_energy_eV": {"r²SCAN+rVV10": -0.64, "rev-vdW-DF2": -0.57, "optB88-vdW": -0.83, "spread": "0.26 eV (41%)"}, "vibrations": "estimated", "desorption": {"log10_prefactor_per_second_at_250_C": 17.6, "log10_rate_constant_per_second": {"r²SCAN+rVV10": [11.3, 12.5, "at once"], "rev-vdW-DF2": [12.1, "at once", "at once"], "optB88-vdW": [9.0, 10.7, 11.8], "spread": [3.1, null, null]}}}}, "SiO₂": "It wasn't calculated, since this layer isn't shown to stay at any of these temperatures, by any of the methods."}, "comparison": {"about": "These are calculated steps on ideal slabs, and no forecast of whether or where a film grows, even where the methods agree. A rule that we built on such steps called 22 of 50 published cases of selective deposition rightly (44%), where always saying “no selectivity” gets 25. What follows comes from the same states as the rates above. The precursor's uptake is how often an empty site gains it for at least a second. Where the bound molecule stays that long, every collision is assumed to count, less any that a calculated saddle before that state turns back. Otherwise it's the collisions times the chance of its likeliest reaction that leaves its central atom there. It has a range where a product can fall back or carry that atom off, or where the whole molecule, if it ignored its neighbours, would fill most sites but leaves within a second, as the further step that uses that state up takes a second or no time. Where r²SCAN+rVV10 has a by-product leave within that second, its calculated exit is the further step, and gives no range. By our own criterion the inhibitor stays where a lone molecule takes the layer's form within 100 s at 100 Pa, and then can't return to the gas within a second. A form that loses an H to a metal, or an acidic one to a bare metallic nitride's N or a metal's adsorbed O (whose hop to the metal is assumed), stays instead unless it's over 0.2 eV uphill in free energy, with that H adsorbed or gone as H₂ at 0.1 Pa, and always where we lack the H's energy. The layer is then taken to be complete, unless heat removes one of its molecules, or takes one over the top of a scission on a metal (other than a β hydrogen's), within a second, which may only thin it, and the precursor then has no rate. Nor has it where a form that wouldn't last crosses such a top, or loses one of two fragments other than H, sooner than it returns to the gas. Otherwise, where no form stays the surface is taken to be clean, though a few molecules may still break there, and where only another form does, whose layer wasn't calculated, the precursor has no rate. A layer is full by our own cut-off on what a further molecule gains, and a missing molecule's site is as it was before the inhibitor came. Further bonds, cross-links and reactions of a molecule's leftover ligands are left out, and only a few sorts of loss were searched. A form that has given off a by-product is assumed not to return, though on a hydroxylated oxide it might, by taking a neighbouring OH's proton.", "the_inhibitor's_fate": {"TiSi₂(001)": {"note": "These leave out its decomposition, which has no calculated rate.", "r²SCAN+rVV10": ["stays unless it decomposes", "stays but may not fill its layer", "stays but may not fill its layer"], "rev-vdW-DF2": ["stays but may not fill its layer", "stays but may not fill its layer", "stays but may not fill its layer"], "optB88-vdW": ["stays unless it decomposes", "stays but may not fill its layer", "stays but may not fill its layer"]}, "SiO₂": {"r²SCAN+rVV10": ["reacts too slowly to stay", "reacts too slowly to stay", "reacts too slowly to stay"], "rev-vdW-DF2": ["reacts too slowly to stay", "reacts too slowly to stay", "reacts too slowly to stay"], "optB88-vdW": ["reacts too slowly to stay", "reacts too slowly to stay", "reacts too slowly to stay"], "HSE06-D3(BJ)": ["reacts too slowly to stay", "reacts too slowly to stay", "reacts too slowly to stay"], "ωB97M-V": ["reacts too slowly to stay", "reacts too slowly to stay", "reacts too slowly to stay"]}}, "log10_of_the_precursor's_uptake_on_TiSi₂(001)_over_that_on_SiO₂": {"without the inhibitor": {"r²SCAN+rVV10": [7.6, 8.0, "7.0 to 9.6"], "rev-vdW-DF2": [8.5, "7.9 to 9.6", "7.5 to 11.0"], "optB88-vdW": [4.5, "4.7 to 6.4", "4.8 to 8.3"], "spread": [4.0, 3.3]}}, "at_250_C": {"the inhibitor": "By r²SCAN+rVV10, on TiSi₂(001) the inhibitor stays but may not fill its layer, and on SiO₂ it reacts too slowly to stay. On TiSi₂(001) the layer's form lasts only if the H that it loses is carried off. On TiSi₂(001) the full layer's free energy is about 0.4 eV a cell above that of 6 of its 7 molecules, so it may not fill. On TiSi₂(001) no rate is given for the layer's loss by heat. On SiO₂ the inhibitor would react in about 10^4.9 s, so a longer dose or a slightly lower barrier would leave some of it. On SiO₂ the inhibitor's own barrier is rough, as its top is no saddle.", "without the inhibitor": "By r²SCAN+rVV10, on TiSi₂(001) the precursor binds by 3.0 eV and stays, and is assumed to be taken up at every collision, which is an upper limit, as any barrier on its way in is left out. On SiO₂ the precursor is taken up by reacting (O–H* + Ru(tmm)(CO)₃ → O–Ru(CO)₃(tmm·H)*), at about 10^-4 s⁻¹. Its calculated uptake is at least tenfold faster on TiSi₂(001) by all 3 methods."}}, "run_times": {"about": "Measured hours of all the calculations that this pair draws on, most of which other records share. A card is a GPU.", "programs": ["dft", "dft", "PET-MAD-S 1.6.0", "simple-dftd3 1.7"], "r²SCAN+rVV10": {"core_hours": 1281.17, "card_hours": 0.26}, "rev-vdW-DF2": {"core_hours": 125.73}, "optB88-vdW": {"core_hours": 143.28}, "HSE06-D3(BJ)": {"core_hours": 3.92, "card_hours": 0.13}, "ωB97M-V": {"core_hours": 11.46, "card_hours": 0.27}, "searches, and other runs": {"core_hours": 556.53, "card_hours": 0.26}}}